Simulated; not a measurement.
{"formula": "MnGa2MoO8", "space_group": "Cmmm", "property": "band gap", "method": {"name": "HSE06, without phonons or spin–orbit coupling", "program": "dft", "known_error": "In our tests on 44 magnetic insulators of 3d metals, HSE06 missed the measured gap, mostly an edge of absorption, by 0.7 eV on average, and was usually too wide."}, "notes": ["Whether the gap is direct is judged in the zone of the magnetic cell, which is twice as large as the crystal's primitive cell and folds its bands.", "The remaining notes are on the crystal's structure and ground state.", "r²SCAN+U can choose the wrong magnetic order, or give one to a crystal that really has none."], "structure": {"cell": {"a": 6.314, "b": 6.623, "c": 5.837}, "sites": [["Mn", "2a", 0, 0, 0], ["Ga", "4l", 0, 0.5, 0.2426], ["Mo", "2d", 0, 0, 0.5], ["O", "4g", 0.2971, 0, 0], ["O", "4h", 0.3037, 0, 0.5], ["O", "8n", 0, 0.1879, 0.2527]], "relaxed_in": "r²SCAN+U (U = 1.7 eV on Mn and 2.7 eV on Mo)", "starting_structure": "a calculated one from the Alexandria database"}, "values": {"band_gap_eV": 1.85, "gap_type": "direct", "least_direct_gap_eV": 1.85, "sizes_of_the_largest_moments_within_atomic_spheres_μB": {"Mn": 2.61}}, "ground_state": {"method": "r²SCAN+U", "program": "dft", "energy_above_hull_meV_per_atom": 58, "band_gap_eV": 1.02, "magnetic_order": "antiferromagnetic"}, "run_times": {"this_property": ["HSE06 single point with band energies (24 atoms, 30 k-points, bands at 4 k-points, spin-polarised): 48 s on 16 vCPUs (AMD EPYC)."]}}